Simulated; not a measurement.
{"title": "A matched pair for the selective deposition of HfO₂: HfCl₄, with BuSH as the inhibitor, on O-covered Mo and on SiO₂", "precursor": "HfCl₄ [hafnium tetrachloride]", "inhibitor": "BuSH [butanethiol]", "series": ["Selective deposition: HfCl₄ [hafnium tetrachloride], after BuSH [butanethiol], on two surfaces. The first is each member in turn, and the second is amorphous SiO₂ with 4.1 OH per nm²"], "method": "Plane-wave PAW DFT, on periodic slabs. Learned potentials quenched any glass and proposed the poses and paths, and r²SCAN+rVV10 refined the lowest, so it gives the structures, bond lengths and charges. The other functionals' energies are single points on those structures, with hybrids only where the slab has a gap. A lower pose or path may exist, and only a few sorts of first reaction were searched. On a layer those were up to three sorts at what is left of the surface, and one attack on the inhibitor.", "known_errors": "Such calculations failed our test of whether they predict a measured selectivity. A kinetic rule, which we fixed beforehand, turned their energies into a call of growth on one surface, on the other, or with no selectivity. It was right for 22 of 50 published cases (44%), where always saying “no selectivity” is right for 25. Of the 25 selective cases it got 6 and had 3 backwards, and it called 9 of the other 25 selective. Where all the functionals agreed it was right for 19 of 38. On 24 further cases it got 11, as does that same guess. This tests the slabs, the energies and that rule together, and says nothing of any one energy's accuracy. The simpler comparisons of rates that are given here weren't tested themselves, and neither they nor the methods' agreement should be read as a forecast of whether or where a film grows. Each surface is one small, ideal patch, which is taken to stay as it is. A rate is that of the most reactive site that was found, however scarce, so a face with few such sites can seem as reactive as one with many. Steps, grain boundaries, dirt, later reactions, the precursor's decomposition in the gas and the growth of nuclei are left out, so a ratio of first steps' rates isn't a film's selectivity. This method's transition states missed our check against measurements: r²SCAN+rVV10 put 18 of 19, mostly of small molecules on silicon and metals, lower against the gas than experiments do, and was off by 0.38 eV on average (76% of their mean size, or 3.7 decades in a rate at 250 °C), and rev-vdW-DF2 by 0.30 eV (59%). A second check judged r²SCAN+rVV10's mean errors by pass marks that we fixed beforehand. Its measurements are mostly of small molecules, and its desorptions mostly of weakly bound ones, near 200 K. The 55 free-energy barriers to desorption from metals were 22% off, mostly too high, which passes, but is no better than guessing one value for all (rev-vdW-DF2 was 30% off, mostly too low, and misses). Without Au and Ag r²SCAN+rVV10's error is 32%, which would miss. The 31 on bare oxides and graphite were 18% off, which passes (rev-vdW-DF2 was 29% off, and misses). The 20 prefactors of desorption were 1.5 decades off, mostly too high, which only just passes, but is no better than guessing one value for all. The 16 free-energy barriers to a first reaction on metals were 26% off, mostly too low, which misses (rev-vdW-DF2 was 26% off, mostly too low, and misses). The 14 free-energy barriers to a layer's decomposition on metals were 51% off, mostly too high, which misses, and is no better than guessing one value for all (rev-vdW-DF2 was 50% off, and misses). The worst was four times too high, in a perfect layer that left its fragments no free site, and 3 more layers gave no value. The 10 chances that a precursor reacts at a collision were 4.2 decades off, too high in 8, which misses, and is no better than guessing one value for all (rev-vdW-DF2 was 4.0 decades off, too high in 8, and misses). About half of those references are our estimates from the dose that saturates a face, whereas the calculation is for its best site. The 12 chances that H₂ or CH₄ reacts at a collision with a metal were 1.6 decades off, too high in 12, which passes (rev-vdW-DF2 was 1.0 decades off, too high in 10, and passes). The 43 full layers' densities were 27% off, which misses. On metals the outcome was right for 42 of 43 molecules that react on heating, and 18 of 27 that leave whole, which misses. Another 5 of its slowest cases hadn't ended. No rate was checked for a precursor of Mo, Ru or Hf, on a native oxide, or for any precursor on a layer. The SiO₂ slab isn't in its lowest form. The values here count from the slab as it was prepared, unless they say otherwise.", "definitions": "Energies are electronic ones, in eV, with no zero-point term. A binding energy, a top and a reaction energy count from the surface and the molecule apart, and are negative where they lie lower. A reaction's top is its highest saddle, or what stands in for one, and its products may lie higher still. Its barrier is that top above the whole molecule's bound state, as it's given. No barrier was searched between that state and the gas or a path's start, so the desorption barrier is taken as the binding's size. A reaction's values are those of the site where its path was followed, and its product may lie lower at another. A table of the fastest reaction's rates takes each method's own fastest at each temperature. But on a layer each reaction's way in from the gas was followed too, and gives the top where it's the harder step. A layer's loss counts from the intact layer, with any co-reactant apart. It's that of one of the better-held molecules, so a weaker one may go sooner, and the last ones later. A method that has no value for it is given r²SCAN+rVV10's in the fates. Those and the uptakes are a freshly dosed layer's, before any co-reactant. A star marks what is bound to the surface, and ·H a molecule or ligand that has taken up a hydrogen.", "rates": {"about": "Rates are by transition-state theory, from each named method's energies on r²SCAN+rVV10's structures, with a value for each temperature. The spread is the range of the methods' logarithms. rev-vdW-DF2 and optB88-vdW are close kin, so their agreement shows little. Gases are ideal, with their translation, rigid rotation, symmetry number and spin. Calculated vibrations are r²SCAN+rVV10's harmonic ones, of the whole molecule and of the surface's light atoms that it engages. A small imaginary one counts as real, and any under 50 cm⁻¹ is raised to that. Vibrations from the clean face are r²SCAN+rVV10's harmonic ones for the same sort of state without the inhibitor, so they leave out any entropy that crowding takes. Estimated vibrations come from a rule of ours, which turns a gas's rigid motions into soft vibrations and is fitted to calculated ones, so their prefactors are only typical ones. On 919 calculated states, most of them outside that fit, it misses the free energy's thermal part by 12% on average (about 13-fold in a rate at 280 °C), and by far more with bulky ligands, so it's shifted to match a like calculated state where there is one. Every site is taken to cover 0.2 nm², to match the calculated one, to ignore its neighbours and to trap each molecule that strikes it while it's empty. Desorption follows from that by detailed balance. “At once” marks a constant over kT/h, about 10¹³ s⁻¹, where this theory fails and no spread is given. A reaction's rate is how fast an unreacted site is converted for good, if that were its only reaction. A product can fall back until its by-product leaves, or until a further step uses it up, which is assumed to take a second. Only the time that a site spends unreacted is counted, so a rate can exceed that step's. A reaction with no barrier, whose product lies below the bound molecule, is taken straight from the gas, with no wait as that molecule, so its rate is an upper limit. A layer's group that leaves as a molecule counts as lost only once it's in the gas. An H atom that splits off an arriving molecule on a metal is assumed not to return. The rate includes the wait for a molecule, so it can't exceed the collisions, and methods that all reach that limit may still differ on the barrier. Tunnelling, other conformers and a weakly bound molecule's free gliding are left out, so the spread isn't the whole error. These are single steps on an ideal face, and not rates of growth.", "celsius": [150, 250, 350], "pressures_Pa": {"precursor": 10, "inhibitor": 100}}, "surfaces": {"O-covered Mo": {"is": "Mo(110), with half a layer of O in threefold hollows (2×1)", "note": "The pattern of O is borrowed from W(110).", "work_function_eV": {"r²SCAN+rVV10": 5.17}}, "SiO₂": {"is": "amorphous SiO₂ with 4.1 OH per nm²", "note": "This is one patch of 1.5 nm² of one glass, whose sites differ from each other and from other patches'. It has strained small rings, and hollows about 5 Å deep.", "slab's_band_edges_from_the_vacuum_eV": {"r²SCAN+rVV10": {"highest_filled": -8.15, "lowest_empty": -1.93}, "HSE06-D3(BJ)": {"highest_filled": -9.09, "lowest_empty": -1.75}}}}, "precursor_on_the_clean_surfaces": {"O-covered Mo": {"cell": "1.12 nm², 72 atoms before the gas, 3×3 k-points and 540 eV", "whole_molecule": {"held_by": "2 bonds between its Hf and the face's O, 3 bonds between its Cl and the face's Mo and 2 bonds between its Hf and the face's Mo", "shortest_distances_Å": {"its Hf to the face's O": 2.16, "its Cl to the face's Mo": 2.61, "its Hf to the face's Mo": 3.17}, "its_most_stretched_bond": "Hf–Cl, by 12%", "bader_charge_of_the_bound_molecule_e": 0.05, "binding_energy_eV": {"r²SCAN+rVV10": -2.45, "rev-vdW-DF2": -2.05, "optB88-vdW": -2.2, "spread": "0.40 eV (16%)"}, "vibrations": "calculated", "desorption": {"log10_prefactor_per_second_at_250_C": 16.8, "log10_rate_constant_per_second": {"r²SCAN+rVV10": [-11.1, -5.8, -2.2], "rev-vdW-DF2": [-6.4, -2.0, 1.0], "optB88-vdW": [-8.1, -3.3, -0.1], "spread": [4.7, 3.8, 3.2]}}}, "fastest_reaction_by_r²SCAN+rVV10_at_250_C": {"equation": "HfCl₄ → HfCl₃* + Cl*", "doubts": ["Some of these results are doubtful; see the notes after them."], "sort": "scission of its Hf–Cl bond", "bader_charge_of_the_gas's_atoms_at_its_end_e": -0.02, "reaction_energy_eV": {"r²SCAN+rVV10": -2.81, "rev-vdW-DF2": -2.34, "optB88-vdW": -2.35, "spread": "0.47 eV (17%)"}, "vibrations": "calculated", "notes_on_the_results": {"doubts": ["No barrier was found on the path to its product, so its rate is an upper limit."]}}}, "SiO₂": {"cell": "1.45 nm², 101 atoms before the gas, 1×1 k-points and 540 eV", "whole_molecule": {"held_by": "2 bonds between its Hf and the face's O and 2 hydrogen bonds between its Cl and the face's H", "shortest_distances_Å": {"its Hf to the face's O": 2.32, "its Cl to the face's H": 2.36}, "its_most_stretched_bond": "Hf–Cl, by 6%", "bader_charge_of_the_bound_molecule_e": -0.04, "binding_energy_eV": {"r²SCAN+rVV10": -1.32, "rev-vdW-DF2": -1.03, "optB88-vdW": -1.28, "HSE06-D3(BJ)": -1.36, "ωB97M-V": -1.44, "spread": "0.41 eV (31%)"}, "vibrations": "calculated", "desorption": {"log10_prefactor_per_second_at_250_C": 17.4, "log10_rate_constant_per_second": {"r²SCAN+rVV10": [3.0, 5.7, 7.6], "rev-vdW-DF2": [6.4, 8.5, 9.9], "optB88-vdW": [3.5, 6.2, 8.0], "HSE06-D3(BJ)": [2.5, 5.4, 7.3], "ωB97M-V": [1.6, 4.6, 6.7], "spread": [4.8, 3.9, 3.2]}}}, "fastest_reaction_by_r²SCAN+rVV10_at_250_C": {"equation": "O–H* + HfCl₄ → O–HfCl₃* + HCl", "sort": "exchange of its Cl with the face's O–H", "lengths_at_its_top_Å": {"O–H, parting": 1.39, "H–Cl, forming": 1.43, "Hf–O, forming": 2.1}, "reaction_energy_with_the_by_product_in_the_gas_eV": {"r²SCAN+rVV10": -0.56, "rev-vdW-DF2": -0.43, "optB88-vdW": -0.59, "HSE06-D3(BJ)": -0.66, "ωB97M-V": -0.67, "spread": "0.24 eV (43%)"}, "desorption_barrier_of_the_by_product_eV": {"r²SCAN+rVV10": 0.5, "rev-vdW-DF2": 0.4, "optB88-vdW": 0.49, "HSE06-D3(BJ)": 0.43, "ωB97M-V": 0.49, "spread": "0.10 eV (20%)"}, "vibrations": "calculated", "log10_prefactor_per_second_at_250_C": 12.5}}}, "inhibitor_on_the_clean_surfaces": {"O-covered Mo": {"cell": "1.12 nm², 72 atoms before the gas, 3×3 k-points and 540 eV", "whole_molecule": {"held_by": "1 bond between its S and the face's Mo", "shortest_distances_Å": {"its S to the face's Mo": 2.59}, "bader_charge_of_the_bound_molecule_e": 0.12, "binding_energy_eV": {"r²SCAN+rVV10": -1.45, "rev-vdW-DF2": -1.29, "optB88-vdW": -1.4, "spread": "0.16 eV (11%)"}, "vibrations": "calculated", "desorption": {"log10_prefactor_per_second_at_250_C": 17.8, "log10_rate_constant_per_second": {"r²SCAN+rVV10": [1.7, 4.8, 6.9], "rev-vdW-DF2": [3.5, 6.3, 8.1], "optB88-vdW": [2.2, 5.2, 7.2], "spread": [1.8, 1.5, 1.2]}}}, "fastest_reaction_by_r²SCAN+rVV10_at_250_C": {"equation": "BuSH → SBu* + H*, by S–H scission, with the H going to the face's O", "doubts": ["Some of these results are doubtful; see the notes after them."], "sort": "scission of its S–H bond at the face's O", "lengths_at_its_top_Å": {"S–H, parting": 1.52, "H–O, forming": 1.4}, "bader_charge_of_the_gas's_atoms_at_its_end_e": 0.19, "vibrations": "calculated", "log10_prefactor_per_second_at_250_C": 13.0, "notes_on_the_results": {"doubts": ["By r²SCAN+rVV10 at 250 °C its H could return within a second, so its rate holds only if that H is carried off."]}}, "other_reactions": [{"equation": "BuSH → SBu* + H*, by S–H scission, on the face's metal atoms", "doubts": ["Some of these results are doubtful; see the notes after them."], "notes_on_the_results": {"doubts": ["Its reaction energy is that of a lower form of the product, to which no way was calculated."]}}]}, "SiO₂": {"cell": "1.45 nm², 101 atoms before the gas, 1×1 k-points and 540 eV", "whole_molecule": {"held_by": "2 hydrogen bonds between its S and the face's H", "shortest_distances_Å": {"its S to the face's H": 2.17}, "bader_charge_of_the_bound_molecule_e": 0.09, "binding_energy_eV": {"r²SCAN+rVV10": -0.94, "rev-vdW-DF2": -0.9, "optB88-vdW": -1.14, "HSE06-D3(BJ)": -1.03, "ωB97M-V": -0.94, "spread": "0.24 eV (26%)"}, "vibrations": "calculated", "desorption": {"log10_prefactor_per_second_at_250_C": 17.4, "log10_rate_constant_per_second": {"r²SCAN+rVV10": [7.6, 9.5, 10.8], "rev-vdW-DF2": [8.1, 9.9, 11.1], "optB88-vdW": [5.2, 7.5, 9.1], "HSE06-D3(BJ)": [6.5, 8.6, 10.0], "ωB97M-V": [7.6, 9.5, 10.8], "spread": [2.9, 2.4, 2.0]}}}, "fastest_reaction_by_r²SCAN+rVV10_at_250_C": {"equation": "OH* + BuSH → SBu* + H₂O", "sort": "condensation of its S–H with the face's O–H group", "lengths_at_its_top_Å": {"S–H, parting": 1.68, "Si–O, parting": 1.74, "H–O, forming": 1.16, "Si–S, forming": 2.47}, "desorption_barrier_of_the_by_product_eV": {"r²SCAN+rVV10": 0.2, "rev-vdW-DF2": 0.06, "optB88-vdW": 0.13, "HSE06-D3(BJ)": 0.06, "ωB97M-V": 0.17, "spread": "0.14 eV (70%)"}, "vibrations": "calculated", "log10_prefactor_per_second_at_250_C": 11.9}, "other_reactions": [{"equation": "BuSH → SBu* + H*, by S–H scission, opening one of the face's Si–O bonds", "notes_on_the_results": {"doubts": ["At 250 °C its product mostly falls back.", "A path with a saddle 0.12 eV lower was passed over, for its poorer product or its other stages."]}}]}}, "inhibitor_layers": {"O-covered Mo": {"form": "a layer of C₄H₉S from BuSH, held by S–Mo bonds (BuSH → C₄H₉S* + ½ H₂)", "molecules_in_the_cell": 9, "molecules_per_nm2": 5.0, "height_Å": 6.5, "bonds_to_the_face": {"S–Mo": {"for_each_molecule": 2.7, "mean_Å": 2.5}}, "share_of_the_face_hidden_from_above": 0.96, "widest_opening_from_above_Å": 1.0, "widest_opening_with_one_missing_Å": 2.4, "energy_of_adding_the_first_eV": {"r²SCAN+rVV10": -2.22, "rev-vdW-DF2": -2.04, "optB88-vdW": -2.07, "spread": "0.18 eV (8%)"}, "loss_by_heat": {"equation": "C₄H₉S* → C₄H₉* + S*", "doubts": ["Some of these results are doubtful; see the notes after them."], "reaction_energy_eV": {"r²SCAN+rVV10": 0.31, "rev-vdW-DF2": 0.38, "optB88-vdW": 0.47, "spread": "0.16 eV (52%)"}, "vibrations": "calculated and estimated", "log10_rate_of_crossing_its_top_per_molecule_per_second": {"r²SCAN+rVV10": [1.3, 3.6, 5.1], "rev-vdW-DF2": [2.1, 4.2, 5.6], "optB88-vdW": [1.5, 3.7, 5.2], "spread": [0.8, 0.6, 0.5]}, "notes_on_the_results": {"doubts": ["By r²SCAN+rVV10 at 250 °C its product mostly falls back, so its rate of crossing is an upper limit on its decomposing by this path.", "In C₄H₉S* → C₄H₉* + S* nothing was followed to the gas. Its products lie where the path ended, which may be far above their lowest places. So the molecule may decompose nearly as fast as it crosses that top.", "The layer is crowded, in that its weakest molecule gains 1.1 eV less than a lone one in r²SCAN+rVV10. Any one molecule's loss can relieve that, so a fast loss may only thin the layer."]}}}, "SiO₂": {"form": "a layer of C₄H₉S from BuSH, held by S–Si bonds, in place of some of the face's OH (BuSH + OH* → C₄H₉S* + H₂O)", "molecules_in_the_cell": 5, "molecules_per_nm2": 3.4, "height_Å": 3.5, "bonds_to_the_face": {"S–Si": {"for_each_molecule": 1.0, "mean_Å": 2.11}}, "share_of_the_face_hidden_from_above": 0.94, "widest_opening_from_above_Å": 1.6, "widest_opening_with_one_missing_Å": 2.4, "face's_protons_left_in_the_cell": {"O–H": 1}, "energy_of_adding_the_first_eV": {"r²SCAN+rVV10": 0.24, "rev-vdW-DF2": 0.19, "optB88-vdW": 0.06, "HSE06-D3(BJ)": 0.06, "ωB97M-V": 0.2, "spread": "0.18 eV (75%)"}, "notes_on_the_results": {"doubts": ["By r²SCAN+rVV10 this form wouldn't be taken up in 100 s at 100 Pa and then stay for a second, between 100 and 300 °C, so the layer may not form.", "At 200 °C, with the inhibitor at 100 Pa and what it gives off at 0.1 Pa, this layer's free energy is about 1.7 eV a cell above that of the clean face, by r²SCAN+rVV10 and a lone molecule's thermal terms. So it would fill only with more of the inhibitor, or less of that gas."]}}}, "precursor_on_a_full_layer": {"O-covered Mo": {"note": "These take the layer as given, though r²SCAN+rVV10 doesn't show it to stay at 150 or 250 or 350 °C.", "cell": "1.82 nm², with 243 atoms in the slab and its layer, 2×2 k-points and a cutoff of 540 eV", "not_searched": ["The products of scission of its Hf–Cl bond didn't keep their bonds as DFT relaxed them."], "whole_molecule": {"held_by": "no bond or hydrogen bond, going by distances", "shortest_distances_Å": {"its Hf to an inhibitor's H": 2.87}, "height_of_its_Hf_above_the_undisturbed_layer's_highest_heavy_atom_Å": 1.5, "bader_charge_of_the_bound_molecule_e": 0.0, "binding_energy_eV": {"r²SCAN+rVV10": -0.5, "rev-vdW-DF2": -0.43, "optB88-vdW": -0.64, "spread": "0.21 eV (42%)"}, "vibrations": "estimated", "desorption": {"log10_prefactor_per_second_at_250_C": 16.5, "log10_rate_constant_per_second": {"r²SCAN+rVV10": [11.8, 12.7, "at once"], "rev-vdW-DF2": [12.7, "at once", "at once"], "optB88-vdW": [10.2, 11.4, 12.2], "spread": [2.5, null, null]}}}}, "SiO₂": "It wasn't calculated, since this layer isn't shown to stay at any of these temperatures, by any of the methods."}, "precursor_on_a_layer_with_one_molecule_missing": {"O-covered Mo": {"note": "These take the layer as given, though r²SCAN+rVV10 doesn't show it to stay at 150 or 250 or 350 °C.", "cell": "1.82 nm², with 229 atoms in the slab and its layer, 2×2 k-points and a cutoff of 540 eV", "whole_molecule": {"held_by": "no bond or hydrogen bond, going by distances", "shortest_distances_Å": {"its Hf to an inhibitor's H": 2.54}, "height_of_its_Hf_above_the_undisturbed_layer's_highest_heavy_atom_Å": 1.2, "bader_charge_of_the_bound_molecule_e": -0.01, "binding_energy_eV": {"r²SCAN+rVV10": -0.44, "rev-vdW-DF2": -0.38, "optB88-vdW": -0.58, "spread": "0.20 eV (45%)"}, "vibrations": "estimated", "desorption": {"log10_rate_constant_per_second": {"r²SCAN+rVV10": [12.5, "at once", "at once"], "rev-vdW-DF2": ["at once", "at once", "at once"], "optB88-vdW": [10.9, 12.0, 12.7]}}}, "notes_on_the_results": {"doubts": ["The search met a form of the layer that lies 0.42 eV below the one that it was given, and its energies count from that."]}}, "SiO₂": "It wasn't calculated, since this layer isn't shown to stay at any of these temperatures, by any of the methods."}, "comparison": {"about": "These are calculated steps on ideal slabs, and no forecast of whether or where a film grows, even where the methods agree. A rule that we built on such steps called 22 of 50 published cases of selective deposition rightly (44%), where always saying “no selectivity” gets 25. What follows comes from the same states as the rates above. The precursor's uptake is how often an empty site gains it for at least a second. Where the bound molecule stays that long, every collision is assumed to count, less any that a calculated saddle before that state turns back. Otherwise it's the collisions times the chance of its likeliest reaction that leaves its central atom there. It has a range where a product can fall back or carry that atom off, or where the whole molecule, if it ignored its neighbours, would fill most sites but leaves within a second, as the further step that uses that state up takes a second or no time. Where r²SCAN+rVV10 has a by-product leave within that second, its calculated exit is the further step, and gives no range. By our own criterion the inhibitor stays where a lone molecule takes the layer's form within 100 s at 100 Pa, and then can't return to the gas within a second. A form that loses an H to a metal, or an acidic one to a bare metallic nitride's N or a metal's adsorbed O (whose hop to the metal is assumed), stays instead unless it's over 0.2 eV uphill in free energy, with that H adsorbed or gone as H₂ at 0.1 Pa, and always where we lack the H's energy. The layer is then taken to be complete, unless heat removes one of its molecules, or takes one over the top of a scission on a metal (other than a β hydrogen's), within a second, which may only thin it, and the precursor then has no rate. Nor has it where a form that wouldn't last crosses such a top, or loses one of two fragments other than H, sooner than it returns to the gas. Otherwise, where no form stays the surface is taken to be clean, though a few molecules may still break there, and where only another form does, whose layer wasn't calculated, the precursor has no rate. A layer is full by our own cut-off on what a further molecule gains, and a missing molecule's site is as it was before the inhibitor came. Further bonds, cross-links and reactions of a molecule's leftover ligands are left out, and only a few sorts of loss were searched. A form that has given off a by-product is assumed not to return, though on a hydroxylated oxide it might, by taking a neighbouring OH's proton.", "the_inhibitor's_fate": {"O-covered Mo": {"r²SCAN+rVV10": ["thins or decomposes", "thins or decomposes", "thins or decomposes"], "rev-vdW-DF2": ["thins or decomposes", "thins or decomposes", "thins or decomposes"], "optB88-vdW": ["thins or decomposes", "thins or decomposes", "thins or decomposes"]}, "SiO₂": {"r²SCAN+rVV10": ["reacts too slowly to stay", "reacts too slowly to stay", "reacts too slowly to stay"], "rev-vdW-DF2": ["reacts too slowly to stay", "reacts too slowly to stay", "reacts too slowly to stay"], "optB88-vdW": ["reacts too slowly to stay", "reacts too slowly to stay", "reacts too slowly to stay"], "HSE06-D3(BJ)": ["reacts too slowly to stay", "reacts too slowly to stay", "reacts too slowly to stay"], "ωB97M-V": ["reacts too slowly to stay", "reacts too slowly to stay", "reacts too slowly to stay"]}}, "log10_of_the_precursor's_uptake_on_O-covered Mo_over_that_on_SiO₂": {"without the inhibitor": {"r²SCAN+rVV10": [0.0, 0.0, 0.0], "rev-vdW-DF2": [0.1, 0.4, 0.9], "optB88-vdW": [0.0, 0.0, 0.1], "spread": [0.1, 0.4, 0.9]}}, "at_250_C": {"the inhibitor": "By r²SCAN+rVV10, on O-covered Mo the inhibitor thins or decomposes, and on SiO₂ it reacts too slowly to stay. On O-covered Mo heat breaks up a better-held molecule of the layer in very roughly 10^-4 s (C₄H₉S* → C₄H₉* + S*, +0.3 eV), though its fragments may rejoin. What that leaves can differ from the calculated gap.", "without the inhibitor": "By r²SCAN+rVV10, on O-covered Mo the precursor binds by 2.4 eV and stays, and is assumed to be taken up at every collision, which is an upper limit, as any barrier on its way in is left out. On SiO₂ the precursor is taken up by reacting (O–H* + HfCl₄ → O–HfCl₃* + HCl), at about 10^4 s⁻¹. Its calculated uptake is within tenfold on the two by all 3 methods. It's over 1 s⁻¹ on both by all 3 methods."}}, "run_times": {"about": "Measured hours of all the calculations that this pair draws on, most of which other records share. A card is a GPU.", "programs": ["dft", "dft", "PET-MAD-S 1.6.0", "dft-python", "simple-dftd3 1.7"], "r²SCAN+rVV10": {"core_hours": 1425.63}, "rev-vdW-DF2": {"core_hours": 204.84}, "optB88-vdW": {"core_hours": 232.76}, "HSE06-D3(BJ)": {"core_hours": 0.25, "card_hours": 0.11}, "ωB97M-V": {"core_hours": 0.73, "card_hours": 0.2}, "searches, and other runs": {"core_hours": 624.96, "card_hours": 0.2}}}